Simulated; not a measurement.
{"formula": "Sc2SiP", "space_group": "Cmcm", "property": "relaxed structure and formation energy", "method": {"name": "r²SCAN", "program": "dft", "known_error": "On compounds other than oxides and halides in our tests, it missed measured formation enthalpies by 0.06 eV per atom and volumes by 1.6% on average. Its competing phases and elements may have used one too. Put on one zero, their energies agreed within 0.13 meV per atom in nine of ten, but about one magnetic run in fifty ended in another state."}, "notes": ["A learned potential took the relaxation's first steps, and DFT finished it. No distortion of lower symmetry was looked for, except any that an order of spins or orbitals brings, so the crystal may be unstable against one.", "The hull is built from a list of measured and predicted phases of these elements, in the same method. Most of those were relaxed by a learned potential and then loosely by DFT, which in a few left the potential's cell as it was.", "In our tests the cohesive energies of 22 transition metals missed by 0.4 eV per atom on average, and a compound carries its elements' errors in proportion.", "The states at the Fermi level are averaged over about 0.1 eV.", "A label such as Sc1 counts that element's sites, in the structure's order.", "Our list of phases has no other structure of this formula, so none was compared."], "structure": {"cell": {"a": 3.897, "b": 20.636, "c": 3.7}, "sites": [["Sc", "4c", 0, 0.0653, 0.25], ["Sc", "4c", 0, 0.3139, 0.25], ["Si", "4c", 0, 0.4609, 0.25], ["P", "4c", 0, 0.1877, 0.25]], "relaxed_in": "r²SCAN", "before_relaxation": {"source": "a calculated one from the Alexandria database", "space_group": "Cmcm", "cell": {"a": 3.895, "b": 20.647, "c": 3.698}, "sites": [["Sc", "4c", 0, 0.0658, 0.25], ["Sc", "4c", 0, 0.3139, 0.25], ["Si", "4c", 0, 0.4604, 0.25], ["P", "4c", 0, 0.188, 0.25]]}}, "values": {"formation_energy_eV_per_atom": -1.266, "energy_above_hull_meV_per_atom": 16, "cohesive_energy_eV_per_atom": 5.29, "band_gap_eV": 0.0, "states_at_fermi_level_per_eV_per_atom": 0.31, "unenhanced_sommerfeld_coefficient_mJ_per_K2_per_mol_of_atoms": 0.73, "density_g_per_cm3": 3.33, "volume_Å3_per_atom": 18.59, "magnetic_order": "none", "dimensions_of_bonding": 3, "is_polar": false, "nearest_neighbours_Å": {"Si–Si": 2.46, "Sc–P": 2.53}, "neighbours": {"Sc1": "1 P at 2.53 Å, 6 Si (4 at 2.74 and 2 at 2.91 Å) and 8 Sc (2 at 3.27, 4 at 3.67 and 2 at 3.70 Å)", "Sc2": "5 P (1 at 2.60 and 4 at 2.69 Å), 1 Si at 3.03 Å and 10 Sc (4 at 3.67, 2 at 3.70 and 4 at 3.76 Å)", "Si": "2 Si at 2.46 Å (98° apart) and 7 Sc (4 at 2.74, 2 at 2.91 and 1 at 3.03 Å)", "P": "6 Sc (1 at 2.53, 1 at 2.60 and 4 at 2.69 Å) [PSc₆ octahedron]"}, "lowest_mixture_of_other_formulas": [{"formula": "ScP", "space_group": "Fm-3m", "share_of_atoms": 0.5, "formation_energy_eV_per_atom": -1.693, "structure_is_from": "the Materials Project"}, {"formula": "ScSi", "space_group": "Cmcm", "share_of_atoms": 0.5, "formation_energy_eV_per_atom": -0.87, "structure_is_from": "the Materials Project"}], "energy_above_that_mixture_meV_per_atom": 16}, "notes_on_the_results": {"notes": ["Through its 1 P, Sc1 shares corners with 5 Sc (Sc–P–Sc 89 to 180°). Through its 5 P, Sc2 shares edges with 8 Sc, and corners with 9 Sc (Sc–P–Sc 89 to 180°). That count leaves out Si.", "The formation energy is relative to hcp Sc (ferromagnetic in r²SCAN, unlike the real metal; the moments lower that metal by about 40 meV per Sc atom), diamond Si and black P (measured enthalpies usually start from red P or else from white P, which lies higher).", "The relaxed crystal is itself among the listed phases, one from Alexandria.", "No lower state came from starting with parallel or opposed spins."]}, "run_times": {"relaxation_and_ground_state": ["The learned potential PET-MAD, first guess at the structure, which DFT may not use (8 atoms): 11 s on 4 vCPUs (Intel Xeon).", "r²SCAN single point, 8 runs (8 atoms): from 9 s (240 k-points, light settings) to 20 s (224 k-points, spin-polarised, light settings) on 4 vCPUs (AMD EPYC), summing to 2.0 min.", "r²SCAN single point, 4 runs (16 atoms, spin-polarised, light settings): from 9 s (112 k-points) to 14 s (120 k-points) on 16 vCPUs (AMD EPYC), summing to 45 s.", "r²SCAN relaxation (8 atoms, 240 k-points, 6 steps): 8 s on 16 vCPUs (AMD EPYC).", "r²SCAN single point with band energies (8 atoms, 280 k-points, bands at 280 k-points): 8 s on 16 vCPUs (AMD EPYC).", "Together these used 25 vCPU-minutes."]}}